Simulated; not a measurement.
{"formula": "Na3N", "space_group": "P6/mmm", "property": "electric field gradients and quadrupole couplings", "method": {"name": "r²SCAN", "program": "dft", "known_error": "In our tests on 74 crystals, 83 quadrupole couplings of various elements lay typically 10% from the measured ones, and within 25% four times in five, though small ones can be far off."}, "notes": ["The gradients are for atoms at rest. Vzz is the tensor's principal value of largest size. A coupling is the size of eQVzz/h, for the isotope's tabulated quadrupole moment Q (Stone, IAEA, INDC(NDS)-0833, 2021). A site's number counts its element's sites in the structure's order.", "The remaining notes are on the crystal's structure and ground state.", "A real form can lie above another if it is made at high pressure or temperature. DFT can also misrank two forms, as r²SCAN puts rutile above anatase, and hcp Co above bcc."], "caution": "Some of these results are doubtful; see the notes after them.", "structure": {"cell": {"a": 4.407, "c": 4.726}, "sites": [["Na", "1a", 0, 0, 0], ["Na", "2d", "1/3", "2/3", 0.5], ["N", "1b", 0, 0, 0.5]], "relaxed_in": "r²SCAN", "starting_structure": "a calculated one from the Materials Project"}, "values": {"sites": {"Na1": {"Vzz_1e21_V_per_m2": -4.6, "asymmetry": 0.0, "Vzz_axis": "along c (towards a neighbouring N)", "isotope": "23Na", "quadrupole_coupling_size_MHz": 11.6, "highest_NQR_line_MHz": 5.79}, "Na2": {"Vzz_1e21_V_per_m2": 1.97, "asymmetry": 0.0, "Vzz_axis": "along c", "isotope": "23Na", "quadrupole_coupling_size_MHz": 4.96, "highest_NQR_line_MHz": 2.48}, "N": {"Vzz_1e21_V_per_m2": 1.31, "asymmetry": 0.0, "isotope": "14N", "quadrupole_coupling_size_MHz": 0.647, "highest_NQR_line_MHz": 0.485}}}, "ground_state": {"method": "r²SCAN", "program": "dft", "energy_above_hull_meV_per_atom": 262, "magnetic_order": "none"}, "notes_on_the_results": {"notes": ["At N, a coarser mesh of k-points may change the gradient by up to a quarter, or by 0.04 × 10²¹ V/m² where it is small.", "The remaining notes are on the crystal's structure and ground state.", "Another structure of this formula, a measured one (COD 4308277) in space group Pm-3m, lies 14 meV per atom below the crystal.", "The ground state's bands, in r²SCAN, touch or overlap only slightly, and that functional can close a real gap."]}, "run_times": {"this_property": ["r²SCAN single point with electric field gradients (4 atoms, 15,000 k-points): 7 s on 16 vCPUs (Intel Xeon).", "r²SCAN single point with electric field gradients (4 atoms, 6,137 k-points): 18 s on 4 vCPUs (Intel Xeon).", "Together these used 3.1 vCPU-minutes."]}}